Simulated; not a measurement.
{"formula": "Na2Nb3Cl9", "space_group": "C2/m", "property": "refractive index and optical absorption", "method": {"name": "r²SCAN by independent particles, moved to HSE06's gap, without excitons, local fields, phonons or spin–orbit coupling", "program": "dft", "known_error": "In our tests on 54 crystals with direct gaps over 1.2 eV, it missed the refractive index measured below the gap by 3% on average, while Abbe numbers were about a quarter too high, and absorption near the edge was often only half the measured."}, "notes": ["The onsets share the error of HSE06's gap. We have no test on such crystals, and in our tests on other compounds of early transition metals HSE06 was usually wider than the measured gap, mostly an edge of absorption, by 0.4 to 1.0 eV.", "The remaining notes are on the crystal's structure and ground state.", "The gap of a halide in r²SCAN is typically 25 to 35% too narrow, by our tests."], "structure": {"cell": {"a": 9.523, "b": 16.133, "c": 9.364, "beta": 113.38}, "sites": [["Na", "8j", 0.1158, 0.1608, 0.35], ["Nb", "4i", 0.3639, 0, 0.1266], ["Nb", "8j", 0.1361, 0.4101, 0.1442], ["Cl", "4g", 0, 0.287, 0], ["Cl", "4i", 0.1748, 0, 0.6606], ["Cl", "4i", 0.193, 0, 0.2867], ["Cl", "8j", 0.0032, 0.394, 0.3192], ["Cl", "8j", 0.1793, 0.1074, 0.9779], ["Cl", "8j", 0.1887, 0.2049, 0.6643]], "relaxed_in": "r²SCAN", "starting_structure": "a calculated one from the Materials Cloud three-dimensional crystals database, as copied in the data set Massive Atomic Diversity"}, "values": {"refractive_index_at_long_wavelengths": 2.45, "electronic_permittivity": 6.0, "refractive_index_at_589_nm": 2.01, "refractive_index_at_589_nm_by_polarisation": {"along b": 1.98, "at 41° from c": 1.98, "at 17° from a": 2.06}, "birefringence_at_long_wavelengths": 0.026, "birefringence_at_589_nm": 0.09, "abbe_number": null, "onset_of_direct_absorption_at_1_per_μm_eV": 1.49, "onset_above_band_gap_eV": 0.04, "onset_of_direct_absorption_at_10_per_μm_eV": 1.53, "direct_absorption_at_589_nm_per_μm": 0, "efficiency_of_an_ideal_solar_cell_0.5_μm_thick_by_direct_absorption_percent": 17.6}, "ground_state": {"method": "r²SCAN", "program": "dft", "energy_above_hull_meV_per_atom": 4, "magnetic_order": "none"}, "notes_on_the_results": {"notes": ["Every transition is moved up by 0.34 eV, which makes the least direct gap 1.48 eV, as in HSE06. That is also its band gap, to within 0.02 eV.", "The transition across r²SCAN's least direct gap, at Γ, is forbidden or nearly so: its Kane energy 2|p|²/m is under 0.01 eV. The first transition at that point whose mean Kane energy is 1 eV or more lies 1.66 eV higher. But absorption is strong just above that gap, so the transition across the least direct gap doesn't describe the edge.", "The polarisations' onsets lie close together: their spread, from where one reaches 1 per μm to where all do, is 0.01 eV.", "Up to 8 eV, the mean ε₂, smoothed, has 5 peaks, of which the lowest in energy and the most prominent are 9.9 at 1.6 eV, 9.3 at 3.2 eV, 11 at 4.7 eV and 4.6 at 6.5 eV.", "The mean index rises by 1.2798 from 656 to 486 nm, for an Abbe number of 0.8, which doesn't count, since the crystal absorbs at or near those wavelengths.", "Sunlight (AM1.5G) offers 30.6 mA/cm² above the band gap of 1.46 eV, of which a film 500 nm thick on a mirror, with no reflection at its front, absorbs 16.7. With only the radiative loss of a perfect absorber with that gap, a film's efficiency would be 17.6%."]}, "run_times": {"this_property": ["HSE06 single point with band energies (28 atoms, 3×3×3 k-mesh, bands at 8 k-points): 58 s on 32 vCPUs (AMD EPYC).", "r²SCAN single point with independent-particle optics (28 atoms, 3×3×3 k-mesh, 152 empty bands): 17 min on 4 vCPUs (AMD EPYC).", "r²SCAN single point with independent-particle optics (28 atoms, 3×3×3 k-mesh, 1 k-point for the optics, 71 empty bands): 50 s on 16 vCPUs (AMD EPYC).", "Together these used 1.9 vCPU-hours."]}}